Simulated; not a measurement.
{"formula": "BaAlSiH", "space_group": "P3m1", "property": "band gap", "method": {"name": "HSE06, without phonons or spin–orbit coupling, but for the values that name the coupling", "program": "dft", "known_error": "In our tests on 150 semiconductors to which it gave 1 to 4 eV, HSE06 missed the measured gap by 0.3 eV on average, and was up to about 1 eV too narrow in ionic ones."}, "notes": ["HSE06's band edges were sought on its k-mesh, at points where the ground state's bands lie at or near their edges, and where its own levels pointed to a narrower gap. So a place that symmetry doesn't fix is usually taken from those bands, and is only rough.", "Coordinates of k are in the reciprocal axes of the conventional cell."], "values": {"band_gap_eV": 1.2, "gap_type": "indirect", "valence_top_at": "near k = (0.02, 0.02, 0.5)", "conduction_bottom_at": "near k = (0.47, 0, 0.06)", "least_direct_gap_eV": 1.64, "least_direct_gap_at": "near k = (0.42, 0, 0.16)", "band_gap_with_spin_orbit_eV": 1.18}, "structure": {"cell": {"a": 4.318, "c": 5.257}, "sites": [["Ba", "1a", 0, 0, 0], ["Al", "1b", "1/3", "2/3", 0.4622], ["Si", "1c", "2/3", "1/3", 0.5419], ["H", "1b", "1/3", "2/3", 0.1338]], "relaxed_in": "r²SCAN", "starting_structure": "a calculated one from the Materials Project"}, "ground_state": {"method": "r²SCAN", "program": "dft", "energy_above_hull_meV_per_atom": 0, "band_gap_eV": 0.97, "magnetic_order": "none"}, "notes_on_the_results": {"notes": ["The gap with spin–orbit coupling is HSE06's, less the 0.02 eV that the coupling takes from the gap in r²SCAN on this structure."]}, "run_times": {"this_property": ["HSE06 single point with band energies (4 atoms, 240 k-points, bands at 5 k-points): 23 s on 16 vCPUs (Intel Xeon).", "r²SCAN+SOC single point with band energies (4 atoms, 135 k-points, with a search for the band edges over many further k-points): 6 s on 16 vCPUs (AMD EPYC).", "Together these used 7.7 vCPU-minutes.", "Of these, the runs added for a study of the band edges with spin–orbit coupling (methods run: r²SCAN+SOC) used 96 vCPU-seconds.", "A calculation may also rest on runs that weren't added for it."]}}